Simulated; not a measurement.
{"formula": "Sr3AsN", "space_group": "P2_1/m", "property": "refractive index and optical absorption", "method": {"name": "r²SCAN+rVV10 by independent particles, moved to HSE06's gap, without excitons, local fields, phonons or spin–orbit coupling", "program": "dft", "known_error": "In our tests on 54 crystals with direct gaps over 1.2 eV, it missed the refractive index measured below the gap by 3% on average, while Abbe numbers were about a quarter too high, and absorption near the edge was often only half the measured."}, "notes": ["The onsets share the error of HSE06's gap. In our tests on 150 semiconductors to which it gave 1 to 4 eV, HSE06 missed the measured gap by 0.3 eV on average, and was up to about 1 eV too narrow in ionic ones."], "caution": "Some of these results are doubtful; see the notes after them.", "structure": {"cell": {"a": 7.312, "b": 5.266, "c": 8.375, "beta": 104.94}, "sites": [["Sr", "2e", 0.0112, 0.25, 0.1317], ["Sr", "2e", 0.3345, 0.25, 0.8483], ["Sr", "2e", 0.7074, 0.25, 0.6254], ["As", "2e", 0.4816, 0.25, 0.2486], ["N", "2e", 0.0044, 0.25, 0.8349]], "relaxed_in": "r²SCAN+rVV10", "starting_structure": "a calculated one from the Alexandria database"}, "values": {"refractive_index_at_long_wavelengths": 2.43, "electronic_permittivity": 5.91, "refractive_index_at_589_nm": 2.88, "refractive_index_at_589_nm_by_polarisation": {"at 42° from a": 2.73, "along b": 2.81, "at 27° from c": 3.08}, "birefringence_at_long_wavelengths": 0.128, "birefringence_at_589_nm": 0.358, "abbe_number": null, "onset_of_direct_absorption_at_1_per_μm_eV": 1.52, "onset_above_band_gap_eV": 0.4, "onset_of_direct_absorption_at_10_per_μm_eV": 2.32, "direct_absorption_at_589_nm_per_μm": 3.4, "efficiency_of_an_ideal_solar_cell_0.5_μm_thick_by_direct_absorption_percent": 21.3}, "ground_state": {"method": "r²SCAN+rVV10", "program": "dft", "energy_above_hull_meV_per_atom": 130, "magnetic_order": "none"}, "notes_on_the_results": {"notes": ["Every transition is moved up by 0.53 eV, which makes the least direct gap 1.18 eV, as in HSE06. The band gap in HSE06 is 1.12 eV, and without phonons nothing is absorbed between the two.", "The transition across r²SCAN+rVV10's least direct gap, at Γ, is forbidden or nearly so: its Kane energy 2|p|²/m is under 0.01 eV. The first transition at that point whose mean Kane energy is 1 eV or more lies 1.01 eV higher.", "Direct absorption that is under 1 per μm, but can still matter in a thick piece, begins at the least direct gap of 1.18 eV.", "Some polarisation reaches 1 per μm at 1.37 eV, and at 1.76 eV all of them do, a spread of 0.39 eV. The first polarisation lies at 37° from a and the last at 19° from c, 87° apart.", "Up to 8 eV, the mean ε₂, smoothed by 0.1 eV, has a peak of 7.4 at 4.2 eV.", "Light of 589 nm lies above the direct gap, so the index there is the real part of a complex one, which we haven't tested and which can change fast with the wavelength. The mean index rises by 0.0988 from 656 to 486 nm, for an Abbe number of 19.0, which doesn't count, since the crystal absorbs at or near those wavelengths.", "Sunlight (AM1.5G) offers 43.9 mA/cm² above the band gap of 1.12 eV, of which a film 500 nm thick on a mirror, with no reflection at its front, absorbs 28.4 by direct transitions. With only the radiative loss of a perfect absorber with that gap, a film's efficiency would be 21.3%.", "The remaining notes are on the crystal's structure and ground state.", "The crystal lies 130 meV per atom above another structure of this formula, one built by analogy with a form of Ca₃AsN, in space group Pnma.", "At its size, the gap in r²SCAN+rVV10 is typically 20 to 40% too narrow, by our tests, and can be under half the real one."]}, "run_times": {"this_property": ["HSE06 single point with band energies (10 atoms, 54 k-points, bands at 5 k-points): 12 s on 16 vCPUs (AMD EPYC).", "r²SCAN+rVV10 single point with independent-particle optics (10 atoms, 120 k-points, 60-point k-mesh for the optics, 135 bands, k·p interpolation between the k-points): 1.8 min on 4 vCPUs (Intel Xeon).", "r²SCAN+rVV10 single point with independent-particle optics (10 atoms, 120 k-points, 1 k-point for the optics, 47 empty bands): 18 s on 16 vCPUs (Intel Xeon).", "Together these used 15 vCPU-minutes."]}}